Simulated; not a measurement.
{"formula": "BiS2", "space_group": "P2_1", "property": "spin–orbit splittings at the band edges", "method": {"name": "r²SCAN with spin–orbit coupling", "program": "dft", "known_error": "In our tests on 11 semiconductors with no atom heavier than tellurium, r²SCAN's split-off energies were typically 5% under the measured ones (in Carrier and Wei, arXiv:cond-mat/0403409), while its gaps are usually too narrow, and its spin splittings have had only one test against measurement (Sakano et al., arXiv:1205.3005)."}, "notes": ["The bands, and so the gap, were made self-consistent with spin–orbit coupling, with no atom moved.", "Coordinates of k are in the reciprocal axes of the conventional cell.", "The remaining notes are on the crystal's structure and ground state.", "Without spin–orbit coupling, the gap in r²SCAN+rVV10 of a compound of Pb, Bi or Po can be far wider than the real one, as it is in PbTe and Bi₂Te₃.", "With spin–orbit coupling a gap in r²SCAN+rVV10 is usually too narrow, so it needn't be nearer the real one than the gap without."], "caution": "The crystal's structure or ground state is in some doubt; see the notes after the results.", "values": {"r²SCAN_gap_without_the_coupling_eV": 1.18, "r²SCAN_gap_with_the_coupling_eV": 0.68, "valence_top_at": "near k = (0.42, 0, −0.21)", "conduction_bottom_at": "near k = (0, 0, 0.12)", "valence_spin_splitting_meV": 26, "conduction_spin_splitting_meV": 120, "conduction_spin_splitting_coefficient_α_eV_Å": 0.66}, "measured": ["Measured on BiS2 (C2/m): optical gap 1.1 eV (at an unstated temperature, by UV-Vis-NIR spectroscopy)."], "structure": {"cell": {"a": 4.028, "b": 10.156, "c": 7.313, "beta": 106.03}, "sites": [["Bi", "2a", 0.0583, 0, 0.1192], ["Bi", "2a", 0.2796, 0.7647, 0.5584], ["S", "2a", 0.0838, 0.2538, 0.1693], ["S", "2a", 0.2958, 0.509, 0.591], ["S", "2a", 0.37, 0.2277, 0.7403], ["S", "2a", 0.4186, 0.0368, 0.8396]], "relaxed_in": "r²SCAN+rVV10", "starting_structure": "a guess, made by putting other elements into another crystal's structure, and relaxing or resizing it with learned potentials"}, "ground_state": {"method": "r²SCAN+rVV10", "program": "dft", "energy_above_hull_meV_per_atom": 22, "magnetic_order": "none"}, "notes_on_the_results": {"notes": ["Without the coupling, neither edge is a threefold level that lies clear of the other bands, so no split-off energy is given.", "Spins at the valence edge: the band's two branches lie 26 meV apart, with their spins along [1 0 2]. The edge is a valley away from the k-points at which time reversal makes them meet, so it has no linear coefficient. Of such points the band comes nearest to the edge at Γ, 99 meV lower, near which its branches part by 2αk, with α of 0.11 eV Å along [1 0 0], under 0.05 along [1 0 2], and next to nothing at right angles to both.", "Spins at the conduction edge: the band's two branches lie 123 meV apart. The edge lies 0.112 Å⁻¹ from Γ, where time reversal makes them meet, and 48 meV lower than the band there. Near Γ they part by 2αk, with a linear coefficient α of 0.66 eV Å along [1 0 2], 0.39 along [1 0 0], and next to nothing at right angles to both. The spins keep mostly to one axis, along [1 0 0]. Their component along it makes up 99% of their squared length, with each direction of k weighted by its splitting squared. But the spin–orbit field that splits the branches keeps less to one axis than the spins do, since they follow it more fully along some axes than along others. The field's share, which is the largest α² over the sum of α² along α's three principal axes, is 74%, and counts as the overall share. Rashba's pattern makes up 62% of the spins' squared length, with the same weights.", "The remaining notes are on the crystal's structure and ground state.", "The crystal's structure is within 0.1 Å of space group Cmc2_1.", "Another structure of this formula, one from the Materials Project in space group C2/m, lies 11 meV per atom below the crystal."]}, "run_times": {"this_property": ["r²SCAN single point, 2 runs (12 atoms): 14 s (40 k-points) and 28 s (150 k-points) on 4 vCPUs (AMD EPYC).", "r²SCAN single point with band energies (12 atoms, 40 k-points, bands at 89 k-points): 11 s on 16 vCPUs (AMD EPYC).", "r²SCAN single point with band energies, 2 runs (12 atoms, 40 k-points): 19 s (bands at 21 k-points) and 20 s (bands at 27 k-points) on 4 vCPUs (AMD EPYC).", "r²SCAN+SOC single point with band energies (12 atoms, 40 k-points, with a search for the band edges over many further k-points): 71 s on 16 vCPUs (AMD EPYC).", "Together these used 27 vCPU-minutes."]}}